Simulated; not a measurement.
{"series": "Selective deposition: a molecule's loss from a layer of each inhibitor on hydroxylated monoclinic ZrO₂(-111), with 4.5 bridging OH per nm², by H₂ [hydrogen]", "what_changes": "the inhibitor", "about": "These values are gathered from the members' own records, and the series may have further members that aren't given here. A pair of members is compared in the methods that have both. The methods disagree on it if two put it in opposite orders, each by more than any stated margin, and it's otherwise too close to tell if one is within that margin. Signs are counted likewise. A percentage is null where the mean size is within the margin. Agreement between methods doesn't show that they're right.", "quantities": [{"quantity": "the energy of the fastest reaction's top, from the reactants, in eV", "methods_and_checks": ["Each member is the first loss from one small, full layer, of a molecule from its better-held half (or of the nearest pairs, for a disulfide). A molecule's going back as it came is left out of the losses by heat. Which sorts were searched depends on what lies near those molecules, such as a proton of the face's, so a difference between members may be their packings' doing. A lower path, or another reaction altogether, may exist. Plane-wave PAW DFT on slabs in the DFT code. Learned potentials proposed the structures, r²SCAN+rVV10 converged them, and any other method is a single point on those. Energies have no zero-point terms. The fastest of the searched reactions is taken for each member, by transition-state theory at 250 °C and 10 Pa, so its sort can change along the series. No rate can exceed the gas's collisions with a site. A star marks what is bound to the surface, and an amorphous face is one small patch, whose sites may not be typical. A product can fall back until its by-product leaves, or until a further step uses it up, which is assumed to take a second. An H atom that splits off an arriving molecule on a metal is assumed not to return. This method's transition states missed our check against measurements: r²SCAN+rVV10 put 18 of 19, mostly of small molecules on silicon and metals, lower against the gas than experiments do, and was off by 0.38 eV on average (76% of their mean size, or 3.7 decades in a rate at 250 °C), and rev-vdW-DF2 by 0.30 eV (59%). A second check judged r²SCAN+rVV10's mean errors by pass marks that we fixed beforehand. Its measurements are mostly of small molecules, and its desorptions mostly of weakly bound ones, near 200 K. The 55 free-energy barriers to desorption from metals were 22% off, mostly too high, which passes, but is no better than guessing one value for all (rev-vdW-DF2 was 30% off, mostly too low, and misses). Without Au and Ag r²SCAN+rVV10's error is 32%, which would miss. The 31 on bare oxides and graphite were 18% off, which passes (rev-vdW-DF2 was 29% off, and misses). The 20 prefactors of desorption were 1.5 decades off, mostly too high, which only just passes, but is no better than guessing one value for all. The 16 free-energy barriers to a first reaction on metals were 26% off, mostly too low, which misses (rev-vdW-DF2 was 26% off, mostly too low, and misses). The 14 free-energy barriers to a layer's decomposition on metals were 51% off, mostly too high, which misses, and is no better than guessing one value for all (rev-vdW-DF2 was 50% off, and misses). The worst was four times too high, in a perfect layer that left its fragments no free site, and 3 more layers gave no value. The 10 chances that a precursor reacts at a collision were 4.2 decades off, too high in 8, which misses, and is no better than guessing one value for all (rev-vdW-DF2 was 4.0 decades off, too high in 8, and misses). About half of those references are our estimates from the dose that saturates a face, whereas the calculation is for its best site. The 12 chances that H₂ or CH₄ reacts at a collision with a metal were 1.6 decades off, too high in 12, which passes (rev-vdW-DF2 was 1.0 decades off, too high in 10, and passes). The 43 full layers' densities were 27% off, which misses. On metals the outcome was right for 42 of 43 molecules that react on heating, and 18 of 27 that leave whole, which misses. Another 5 of its slowest cases hadn't ended. No rate was checked for a precursor of Mo, Ru or Hf, on a native oxide, or for any precursor on a layer. These are calculated steps on ideal slabs, and no forecast of whether or where a film grows, even where the methods agree. A rule that we built on such steps called 22 of 50 published cases of selective deposition rightly (44%), where always saying “no selectivity” gets 25."], "members": [{"member": "AcOH [acetic acid]", "note": "C₂H₃O₂* + H₂ → AcOH + H*. Its top has no imaginary vibration among the atoms that were moved, so it's very flat, or needs more of the face to move. Where a top has no imaginary vibration, its softest one is taken as the reaction's. In r²SCAN+rVV10 its products lie 1.37 eV above that top, which can matter more to its rate. The layer is crowded, in that its weakest molecule gains 0.8 eV less than a lone one in r²SCAN+rVV10. Any one molecule's loss can relieve that, so a fast loss may only thin the layer.", "r²SCAN+rVV10": 0.94, "rev-vdW-DF2": 0.92, "optB88-vdW": 0.96, "HSE06-D3(BJ)": 0.83, "ωB97M-V": 1.08}, {"member": "BuPO₃H₂ [butylphosphonic acid]", "note": "C₄H₁₀O₃P* + H₂ → BuPO₃H₂ + H*. Its top has no imaginary vibration among the atoms that were moved, so it's very flat, or needs more of the face to move. Its saddle is very loose, or another motion's. Where a top has no imaginary vibration, its softest one is taken as the reaction's. In r²SCAN+rVV10 its products lie 0.66 eV above that top, which can matter more to its rate.", "r²SCAN+rVV10": 2.74, "rev-vdW-DF2": 2.6, "optB88-vdW": 2.69, "HSE06-D3(BJ)": 2.69, "ωB97M-V": 2.94}, {"member": "BuSH [butanethiol]", "note": "C₄H₉S* + H₂ → BuSH + H*. A stretch of its way has no located saddle, and a higher one may lie there. Bonds changed as its surface was relaxed, so that may differ from its description. In r²SCAN+rVV10 its products lie 1.17 eV above that top, which can matter more to its rate. The layer is crowded, in that its weakest molecule gains 0.4 eV less than a lone one in r²SCAN+rVV10. Any one molecule's loss can relieve that, so a fast loss may only thin the layer.", "r²SCAN+rVV10": 0.76, "rev-vdW-DF2": 0.79, "optB88-vdW": 0.77, "HSE06-D3(BJ)": 0.74, "ωB97M-V": 0.7}, {"member": "EtOH [ethanol]", "note": "C₂H₅O* + H₂ → EtOH + H*. In r²SCAN+rVV10 its products lie 0.83 eV above that top, which can matter more to its rate.", "r²SCAN+rVV10": 1.21, "rev-vdW-DF2": 1.24, "optB88-vdW": 1.29, "HSE06-D3(BJ)": 1.18, "ωB97M-V": 1.39}, {"member": "Hacac [acetylacetone (enol)]", "note": "C₅H₇O₂* + H₂ → Hacac + H*. In r²SCAN+rVV10 its products lie 0.55 eV above that top, which can matter more to its rate. The layer is crowded, in that its weakest molecule gains 0.6 eV less than a lone one in r²SCAN+rVV10. Any one molecule's loss can relieve that, so a fast loss may only thin the layer.", "r²SCAN+rVV10": 2.19, "rev-vdW-DF2": 2.16, "optB88-vdW": 2.2, "HSE06-D3(BJ)": 2.16, "ωB97M-V": 2.23}, {"member": "SiMe₃(NMe₂) [(dimethylamino)trimethylsilane]", "note": "C₃H₉OSi* + H₂ → C₃H₁₀OSi + H*. In r²SCAN+rVV10 its products lie 0.99 eV above that top, which can matter more to its rate.", "r²SCAN+rVV10": 1.1, "rev-vdW-DF2": 1.14, "optB88-vdW": 1.19, "HSE06-D3(BJ)": 1.09, "ωB97M-V": 1.21}, {"member": "aniline", "note": "C₆H₆N* + H₂ → aniline + H*. In r²SCAN+rVV10 its products lie 0.68 eV above that top, which can matter more to its rate. Another path is quicker, but mostly turns back (C₆H₆N* + H₂ → aniline + H*).", "r²SCAN+rVV10": 0.99, "rev-vdW-DF2": 1.03, "optB88-vdW": 1.07, "HSE06-D3(BJ)": 0.95, "ωB97M-V": 1.08}, {"member": "butanal", "note": "C₄H₉O₂* + H₂ → C₄H₁₀O₂ + H*. In r²SCAN+rVV10 its products lie 1.50 eV above that top, which can matter more to its rate.", "r²SCAN+rVV10": 1.17, "rev-vdW-DF2": 1.2, "optB88-vdW": 1.24, "HSE06-D3(BJ)": 1.15, "ωB97M-V": 1.29}, {"member": "hexyne [3-hexyne]", "note": "C₆H₁₁O* + H₂ → C₆H₁₂O + H*. A stretch of its way has no located saddle, and a higher one may lie there. In r²SCAN+rVV10 its products lie 0.91 eV above that top, which can matter more to its rate. The C₆H₁₂O that leaves is the enol. The ketone wasn't searched, and may leave sooner.", "r²SCAN+rVV10": 1.25, "rev-vdW-DF2": 1.23, "optB88-vdW": 1.24, "HSE06-D3(BJ)": 1.18, "ωB97M-V": 1.38}]}, {"quantity": "the fastest reaction's barrier from the bound molecule, in eV", "methods_and_checks": ["Each member is the first loss from one small, full layer, of a molecule from its better-held half (or of the nearest pairs, for a disulfide). A molecule's going back as it came is left out of the losses by heat. Which sorts were searched depends on what lies near those molecules, such as a proton of the face's, so a difference between members may be their packings' doing. A lower path, or another reaction altogether, may exist. Plane-wave PAW DFT on slabs in the DFT code. Learned potentials proposed the structures, r²SCAN+rVV10 converged them, and any other method is a single point on those. Energies have no zero-point terms. The fastest of the searched reactions is taken for each member, by transition-state theory at 250 °C and 10 Pa, so its sort can change along the series. No rate can exceed the gas's collisions with a site. A star marks what is bound to the surface, and an amorphous face is one small patch, whose sites may not be typical. A product can fall back until its by-product leaves, or until a further step uses it up, which is assumed to take a second. An H atom that splits off an arriving molecule on a metal is assumed not to return. This method's transition states missed our check against measurements: r²SCAN+rVV10 put 18 of 19, mostly of small molecules on silicon and metals, lower against the gas than experiments do, and was off by 0.38 eV on average (76% of their mean size, or 3.7 decades in a rate at 250 °C), and rev-vdW-DF2 by 0.30 eV (59%). A second check judged r²SCAN+rVV10's mean errors by pass marks that we fixed beforehand. Its measurements are mostly of small molecules, and its desorptions mostly of weakly bound ones, near 200 K. The 55 free-energy barriers to desorption from metals were 22% off, mostly too high, which passes, but is no better than guessing one value for all (rev-vdW-DF2 was 30% off, mostly too low, and misses). Without Au and Ag r²SCAN+rVV10's error is 32%, which would miss. The 31 on bare oxides and graphite were 18% off, which passes (rev-vdW-DF2 was 29% off, and misses). The 20 prefactors of desorption were 1.5 decades off, mostly too high, which only just passes, but is no better than guessing one value for all. The 16 free-energy barriers to a first reaction on metals were 26% off, mostly too low, which misses (rev-vdW-DF2 was 26% off, mostly too low, and misses). The 14 free-energy barriers to a layer's decomposition on metals were 51% off, mostly too high, which misses, and is no better than guessing one value for all (rev-vdW-DF2 was 50% off, and misses). The worst was four times too high, in a perfect layer that left its fragments no free site, and 3 more layers gave no value. The 10 chances that a precursor reacts at a collision were 4.2 decades off, too high in 8, which misses, and is no better than guessing one value for all (rev-vdW-DF2 was 4.0 decades off, too high in 8, and misses). About half of those references are our estimates from the dose that saturates a face, whereas the calculation is for its best site. The 12 chances that H₂ or CH₄ reacts at a collision with a metal were 1.6 decades off, too high in 12, which passes (rev-vdW-DF2 was 1.0 decades off, too high in 10, and passes). The 43 full layers' densities were 27% off, which misses. On metals the outcome was right for 42 of 43 molecules that react on heating, and 18 of 27 that leave whole, which misses. Another 5 of its slowest cases hadn't ended. No rate was checked for a precursor of Mo, Ru or Hf, on a native oxide, or for any precursor on a layer. These are calculated steps on ideal slabs, and no forecast of whether or where a film grows, even where the methods agree. A rule that we built on such steps called 22 of 50 published cases of selective deposition rightly (44%), where always saying “no selectivity” gets 25."], "members": [{"member": "AcOH [acetic acid]", "note": "C₂H₃O₂* + H₂ → AcOH + H*. Its top has no imaginary vibration among the atoms that were moved, so it's very flat, or needs more of the face to move. Where a top has no imaginary vibration, its softest one is taken as the reaction's. In r²SCAN+rVV10 its products lie 1.37 eV above that top, which can matter more to its rate. The layer is crowded, in that its weakest molecule gains 0.8 eV less than a lone one in r²SCAN+rVV10. Any one molecule's loss can relieve that, so a fast loss may only thin the layer.", "r²SCAN+rVV10": 1.16, "rev-vdW-DF2": 1.1, "optB88-vdW": 1.19, "HSE06-D3(BJ)": 1.06, "ωB97M-V": 1.33}, {"member": "BuPO₃H₂ [butylphosphonic acid]", "note": "C₄H₁₀O₃P* + H₂ → BuPO₃H₂ + H*. Its top has no imaginary vibration among the atoms that were moved, so it's very flat, or needs more of the face to move. Its saddle is very loose, or another motion's. Where a top has no imaginary vibration, its softest one is taken as the reaction's. In r²SCAN+rVV10 its products lie 0.66 eV above that top, which can matter more to its rate.", "r²SCAN+rVV10": 2.8, "rev-vdW-DF2": 2.67, "optB88-vdW": 2.79, "HSE06-D3(BJ)": 2.76, "ωB97M-V": 3.02}, {"member": "BuSH [butanethiol]", "note": "C₄H₉S* + H₂ → BuSH + H*. A stretch of its way has no located saddle, and a higher one may lie there. Bonds changed as its surface was relaxed, so that may differ from its description. In r²SCAN+rVV10 its products lie 1.17 eV above that top, which can matter more to its rate. The layer is crowded, in that its weakest molecule gains 0.4 eV less than a lone one in r²SCAN+rVV10. Any one molecule's loss can relieve that, so a fast loss may only thin the layer.", "r²SCAN+rVV10": 0.88, "rev-vdW-DF2": 0.85, "optB88-vdW": 0.86, "HSE06-D3(BJ)": 0.85, "ωB97M-V": 0.82}, {"member": "EtOH [ethanol]", "note": "C₂H₅O* + H₂ → EtOH + H*. In r²SCAN+rVV10 its products lie 0.83 eV above that top, which can matter more to its rate.", "r²SCAN+rVV10": 1.33, "rev-vdW-DF2": 1.34, "optB88-vdW": 1.43, "HSE06-D3(BJ)": 1.32, "ωB97M-V": 1.54}, {"member": "Hacac [acetylacetone (enol)]", "note": "C₅H₇O₂* + H₂ → Hacac + H*. In r²SCAN+rVV10 its products lie 0.55 eV above that top, which can matter more to its rate. The layer is crowded, in that its weakest molecule gains 0.6 eV less than a lone one in r²SCAN+rVV10. Any one molecule's loss can relieve that, so a fast loss may only thin the layer.", "r²SCAN+rVV10": 2.27, "rev-vdW-DF2": 2.21, "optB88-vdW": 2.29, "HSE06-D3(BJ)": 2.2, "ωB97M-V": 2.33}, {"member": "SiMe₃(NMe₂) [(dimethylamino)trimethylsilane]", "note": "C₃H₉OSi* + H₂ → C₃H₁₀OSi + H*. In r²SCAN+rVV10 its products lie 0.99 eV above that top, which can matter more to its rate.", "r²SCAN+rVV10": 1.13, "rev-vdW-DF2": 1.18, "optB88-vdW": 1.25, "HSE06-D3(BJ)": 1.15, "ωB97M-V": 1.26}, {"member": "aniline", "note": "C₆H₆N* + H₂ → aniline + H*. In r²SCAN+rVV10 its products lie 0.68 eV above that top, which can matter more to its rate. Another path is quicker, but mostly turns back (C₆H₆N* + H₂ → aniline + H*).", "r²SCAN+rVV10": 1.07, "rev-vdW-DF2": 1.12, "optB88-vdW": 1.18, "HSE06-D3(BJ)": 1.06, "ωB97M-V": 1.18}, {"member": "butanal", "note": "C₄H₉O₂* + H₂ → C₄H₁₀O₂ + H*. In r²SCAN+rVV10 its products lie 1.50 eV above that top, which can matter more to its rate.", "r²SCAN+rVV10": 1.28, "rev-vdW-DF2": 1.3, "optB88-vdW": 1.38, "HSE06-D3(BJ)": 1.27, "ωB97M-V": 1.43}, {"member": "hexyne [3-hexyne]", "note": "C₆H₁₁O* + H₂ → C₆H₁₂O + H*. A stretch of its way has no located saddle, and a higher one may lie there. In r²SCAN+rVV10 its products lie 0.91 eV above that top, which can matter more to its rate. The C₆H₁₂O that leaves is the enol. The ketone wasn't searched, and may leave sooner.", "r²SCAN+rVV10": 1.33, "rev-vdW-DF2": 1.25, "optB88-vdW": 1.31, "HSE06-D3(BJ)": 1.25, "ωB97M-V": 1.47}]}, {"quantity": "the fastest reaction's effective free-energy barrier G at 250 °C and 10 Pa, in eV, such that its rate for a site is (kT/h) exp(−G/kT)", "methods_and_checks": ["Each member is the first loss from one small, full layer, of a molecule from its better-held half (or of the nearest pairs, for a disulfide). A molecule's going back as it came is left out of the losses by heat. Which sorts were searched depends on what lies near those molecules, such as a proton of the face's, so a difference between members may be their packings' doing. A lower path, or another reaction altogether, may exist. Plane-wave PAW DFT on slabs in the DFT code. Learned potentials proposed the structures, r²SCAN+rVV10 converged them, and any other method is a single point on those. Energies have no zero-point terms. The fastest of the searched reactions is taken for each member, by transition-state theory at 250 °C and 10 Pa, so its sort can change along the series. No rate can exceed the gas's collisions with a site. A star marks what is bound to the surface, and an amorphous face is one small patch, whose sites may not be typical. A product can fall back until its by-product leaves, or until a further step uses it up, which is assumed to take a second. An H atom that splits off an arriving molecule on a metal is assumed not to return. This method's transition states missed our check against measurements: r²SCAN+rVV10 put 18 of 19, mostly of small molecules on silicon and metals, lower against the gas than experiments do, and was off by 0.38 eV on average (76% of their mean size, or 3.7 decades in a rate at 250 °C), and rev-vdW-DF2 by 0.30 eV (59%). A second check judged r²SCAN+rVV10's mean errors by pass marks that we fixed beforehand. Its measurements are mostly of small molecules, and its desorptions mostly of weakly bound ones, near 200 K. The 55 free-energy barriers to desorption from metals were 22% off, mostly too high, which passes, but is no better than guessing one value for all (rev-vdW-DF2 was 30% off, mostly too low, and misses). Without Au and Ag r²SCAN+rVV10's error is 32%, which would miss. The 31 on bare oxides and graphite were 18% off, which passes (rev-vdW-DF2 was 29% off, and misses). The 20 prefactors of desorption were 1.5 decades off, mostly too high, which only just passes, but is no better than guessing one value for all. The 16 free-energy barriers to a first reaction on metals were 26% off, mostly too low, which misses (rev-vdW-DF2 was 26% off, mostly too low, and misses). The 14 free-energy barriers to a layer's decomposition on metals were 51% off, mostly too high, which misses, and is no better than guessing one value for all (rev-vdW-DF2 was 50% off, and misses). The worst was four times too high, in a perfect layer that left its fragments no free site, and 3 more layers gave no value. The 10 chances that a precursor reacts at a collision were 4.2 decades off, too high in 8, which misses, and is no better than guessing one value for all (rev-vdW-DF2 was 4.0 decades off, too high in 8, and misses). About half of those references are our estimates from the dose that saturates a face, whereas the calculation is for its best site. The 12 chances that H₂ or CH₄ reacts at a collision with a metal were 1.6 decades off, too high in 12, which passes (rev-vdW-DF2 was 1.0 decades off, too high in 10, and passes). The 43 full layers' densities were 27% off, which misses. On metals the outcome was right for 42 of 43 molecules that react on heating, and 18 of 27 that leave whole, which misses. Another 5 of its slowest cases hadn't ended. No rate was checked for a precursor of Mo, Ru or Hf, on a native oxide, or for any precursor on a layer. These are calculated steps on ideal slabs, and no forecast of whether or where a film grows, even where the methods agree. A rule that we built on such steps called 22 of 50 published cases of selective deposition rightly (44%), where always saying “no selectivity” gets 25."], "members": [{"member": "AcOH [acetic acid]", "note": "C₂H₃O₂* + H₂ → AcOH + H*. Its top has no imaginary vibration among the atoms that were moved, so it's very flat, or needs more of the face to move. Where a top has no imaginary vibration, its softest one is taken as the reaction's. In r²SCAN+rVV10 its products lie 1.37 eV above that top, which can matter more to its rate. In r²SCAN+rVV10 that rate is 10^-15.0 s⁻¹. The layer is crowded, in that its weakest molecule gains 0.8 eV less than a lone one in r²SCAN+rVV10. Any one molecule's loss can relieve that, so a fast loss may only thin the layer.", "r²SCAN+rVV10": 2.91, "rev-vdW-DF2": 2.71, "optB88-vdW": 2.93, "HSE06-D3(BJ)": 2.7, "ωB97M-V": 2.95}, {"member": "BuPO₃H₂ [butylphosphonic acid]", "note": "C₄H₁₀O₃P* + H₂ → BuPO₃H₂ + H*. Its top has no imaginary vibration among the atoms that were moved, so it's very flat, or needs more of the face to move. Its saddle is very loose, or another motion's. Where a top has no imaginary vibration, its softest one is taken as the reaction's. In r²SCAN+rVV10 its products lie 0.66 eV above that top, which can matter more to its rate. In r²SCAN+rVV10 that rate is 10^-24.6 s⁻¹.", "r²SCAN+rVV10": 3.91, "rev-vdW-DF2": 3.76, "optB88-vdW": 3.87, "HSE06-D3(BJ)": 3.86, "ωB97M-V": 4.11}, {"member": "BuSH [butanethiol]", "note": "C₄H₉S* + H₂ → BuSH + H*. A stretch of its way has no located saddle, and a higher one may lie there. Bonds changed as its surface was relaxed, so that may differ from its description. In r²SCAN+rVV10 its products lie 1.17 eV above that top, which can matter more to its rate. In r²SCAN+rVV10 that rate is 10^-10.0 s⁻¹. The layer is crowded, in that its weakest molecule gains 0.4 eV less than a lone one in r²SCAN+rVV10. Any one molecule's loss can relieve that, so a fast loss may only thin the layer.", "r²SCAN+rVV10": 2.39, "rev-vdW-DF2": 2.33, "optB88-vdW": 2.52, "HSE06-D3(BJ)": 2.53, "ωB97M-V": 2.38}, {"member": "EtOH [ethanol]", "note": "C₂H₅O* + H₂ → EtOH + H*. In r²SCAN+rVV10 its products lie 0.83 eV above that top, which can matter more to its rate. In r²SCAN+rVV10 that rate is 10^-12.9 s⁻¹.", "r²SCAN+rVV10": 2.69, "rev-vdW-DF2": 2.57, "optB88-vdW": 2.75, "HSE06-D3(BJ)": 2.55, "ωB97M-V": 2.72}, {"member": "Hacac [acetylacetone (enol)]", "note": "C₅H₇O₂* + H₂ → Hacac + H*. In r²SCAN+rVV10 its products lie 0.55 eV above that top, which can matter more to its rate. In r²SCAN+rVV10 that rate is 10^-19.1 s⁻¹. The layer is crowded, in that its weakest molecule gains 0.6 eV less than a lone one in r²SCAN+rVV10. Any one molecule's loss can relieve that, so a fast loss may only thin the layer.", "r²SCAN+rVV10": 3.33, "rev-vdW-DF2": 3.29, "optB88-vdW": 3.37, "HSE06-D3(BJ)": 3.29, "ωB97M-V": 3.39}, {"member": "SiMe₃(NMe₂) [(dimethylamino)trimethylsilane]", "note": "C₃H₉OSi* + H₂ → C₃H₁₀OSi + H*. In r²SCAN+rVV10 its products lie 0.99 eV above that top, which can matter more to its rate. In r²SCAN+rVV10 that rate is 10^-11.8 s⁻¹.", "r²SCAN+rVV10": 2.58, "rev-vdW-DF2": 2.43, "optB88-vdW": 2.73, "HSE06-D3(BJ)": 2.66, "ωB97M-V": 2.61}, {"member": "aniline", "note": "C₆H₆N* + H₂ → aniline + H*. In r²SCAN+rVV10 its products lie 0.68 eV above that top, which can matter more to its rate. Another path is quicker, but mostly turns back (C₆H₆N* + H₂ → aniline + H*). In r²SCAN+rVV10 that rate is 10^-8.9 s⁻¹.", "r²SCAN+rVV10": 2.27, "rev-vdW-DF2": 2.2, "optB88-vdW": 2.38, "HSE06-D3(BJ)": 2.33, "ωB97M-V": 2.3}, {"member": "butanal", "note": "C₄H₉O₂* + H₂ → C₄H₁₀O₂ + H*. In r²SCAN+rVV10 its products lie 1.50 eV above that top, which can matter more to its rate. In r²SCAN+rVV10 that rate is 10^-17.8 s⁻¹.", "r²SCAN+rVV10": 3.2, "rev-vdW-DF2": 3.05, "optB88-vdW": 3.32, "HSE06-D3(BJ)": 3.09, "ωB97M-V": 3.2}, {"member": "hexyne [3-hexyne]", "note": "C₆H₁₁O* + H₂ → C₆H₁₂O + H*. A stretch of its way has no located saddle, and a higher one may lie there. In r²SCAN+rVV10 its products lie 0.91 eV above that top, which can matter more to its rate. In r²SCAN+rVV10 that rate is 10^-12.5 s⁻¹. The C₆H₁₂O that leaves is the enol. The ketone wasn't searched, and may leave sooner.", "r²SCAN+rVV10": 2.65, "rev-vdW-DF2": 2.45, "optB88-vdW": 2.75, "HSE06-D3(BJ)": 2.51, "ωB97M-V": 2.75}]}]}